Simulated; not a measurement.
{"formula": "K2AuAlCl6", "space_group": "C2", "property": "band gap", "method": {"name": "HSE06, without phonons or spin–orbit coupling, but for the values that name the coupling", "program": "dft"}, "notes": ["The change that spin–orbit coupling makes to the gap is from HSE06 made self-consistent with it.", "Coordinates of k are in the reciprocal axes of the conventional cell."], "values": {"band_gap_eV": 5.31, "gap_type": "indirect", "valence_top_at": "zone-boundary point k = (1, 0, 0)", "conduction_bottom_at": "Γ", "least_direct_gap_eV": 5.61, "least_direct_gap_at": "Γ", "band_gap_with_spin_orbit_eV": 5.09, "least_direct_gap_with_spin_orbit_eV": 5.35}, "structure": {"cell": {"a": 11.263, "b": 5.786, "c": 9.309, "beta": 97.88}, "sites": [["K", "4c", 0.2387, 0, 0.2172], ["Au", "2a", 0, 0.4932, 0], ["Al", "2b", 0, 0.0496, 0.5], ["Cl", "4c", 0.0213, 0.8403, 0.6924], ["Cl", "4c", 0.1531, 0.2668, 0.4889], ["Cl", "4c", 0.1953, 0.4959, 0.1013]], "relaxed_in": "r²SCAN+rVV10", "starting_structure": "a calculated one from the Alexandria database"}, "ground_state": {"method": "r²SCAN+rVV10", "program": "dft", "energy_above_hull_meV_per_atom": 43, "band_gap_eV": 4.26, "band_gap_with_spin_orbit_eV": 4.02, "magnetic_order": "none"}, "notes_on_the_results": {"notes": ["The remaining notes are on the crystal's structure and ground state.", "The crystal's relaxation began in space group P1 with 10 atoms in the primitive cell, and ended within 0.03 Å of the higher symmetry of space group C2."], "on_the_method": {"known_error": "In our tests on ten ionic halides to which it gave 4 to 6 eV, HSE06 was 1.1 to 2.6 eV narrower than the measured band gap."}}, "run_times": {"this_property": ["HSE06 single point with band energies, 2 runs (10 atoms, 18 k-points): 11 s (bands at 1 k-point) and 25 s (bands at 7 k-points) on 16 vCPUs (Intel Xeon).", "HSE06+SOC single point with band energies (10 atoms, 18 k-points, bands at 1 k-point): 46 s on 16 vCPUs (AMD EPYC).", "Together these used 22 vCPU-minutes."]}}